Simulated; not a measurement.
{"formula": "SrTe2F11", "space_group": "Ibam", "property": "band gap", "method": {"name": "HSE06, without phonons or spin–orbit coupling, but for the values that name the coupling", "program": "dft", "known_error": "We have no test on such magnets, and in our tests on 44 magnetic insulators of 3d metals HSE06 missed the measured gap by 0.7 eV on average."}, "notes": ["Whether the gap is direct is judged in the zone of the magnetic cell, which is twice as large as the crystal's primitive cell and folds its bands.", "That is with the moments along c, and is only an estimate, since a magnet's band edges may be other states in the two methods.", "The remaining notes are on the crystal's structure and ground state.", "r²SCAN can choose the wrong magnetic order, or give one to a crystal that really has none."], "caution": "The crystal's structure or ground state is in some doubt; see the notes after the results.", "structure": {"cell": {"a": 8.895, "b": 10.086, "c": 10.804}, "sites": [["Sr", "4a", 0, 0, 0.25], ["Te", "8j", 0.1592, 0.3229, 0], ["F", "4d", 0.5, 0, 0], ["F", "8j", 0.1704, 0.7137, 0], ["F", "16k", 0.0944, 0.1955, 0.1319], ["F", "16k", 0.2239, 0.0789, 0.3749]], "relaxed_in": "r²SCAN", "starting_structure": "a calculated one from the Alexandria database"}, "values": {"band_gap_eV": 1.36, "gap_type": "direct", "least_direct_gap_eV": 1.36, "band_gap_with_spin_orbit_eV": 1.36, "sizes_of_the_largest_moments_within_atomic_spheres_μB": {"F": 0.3}}, "ground_state": {"method": "r²SCAN", "program": "dft", "energy_above_hull_meV_per_atom": 92, "band_gap_eV": 0.61, "band_gap_with_spin_orbit_eV": 0.61, "magnetic_order": "antiferromagnetic"}, "notes_on_the_results": {"notes": ["Spin–orbit coupling doesn't change the gap in r²SCAN on this structure, and so is taken not to change HSE06's.", "The remaining notes are on the crystal's structure and ground state.", "By the formula's charges, its Te has a partly filled s shell, so in the real crystal those ions may split into two valences, and have no moments. In our tests the lowest forms of BaBiO₃, SrBiO₃ and BiO₂ had two Bi sites and no moments."]}, "run_times": {"this_property": ["HSE06 single point with band energies (56 atoms, 4 k-points, bands at 6 k-points, spin-polarised): 74 s on 32 vCPUs (AMD EPYC)."]}}